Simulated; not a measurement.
{"fragment": "CH3N", "formula": "CH3N", "face": "TiN(100)", "about": "Part of a network of reactions for the thermal atomic layer deposition of TiN on itself. The slab was cut from the crystal at rev-vdW-DF2's lattice (a = 4.230 Å), and is 6.4 Å thick, with its lowest 50% of atoms held and N and Ti outermost. In rev-vdW-DF2 it had the lowest surface energy of 6 endings with the film's own formula, of 6 low-index faces that aren't polar, each in its smallest cell. In rev-vdW-DF2's tests of this slab with Cl, CO and an adatom, a finer k-mesh than the energies' moved an energy of adsorption by up to 0.03 eV (1.4%), a wider cell (where the site was the same) by 0.010 eV (0.5%), and more held layers by 0.12 eV (6.2%), where the percentages are of those energies' mean size. Its low work function can bring the program's warning of density in the vacuum, but 7.5 Å more vacuum moved the energies of NH₃, NH₂ and Br by under 0.001 eV (0.1% of their binding). Vibrations are taken on a rigid slab, so by the reduced mass the stretch of a bond to one of its N, other than H's, can be a quarter or more too low.", "method": "Plane-wave PAW DFT. rev-vdW-DF2 made the structures and vibrations, from starts that learned potentials proposed, and r²SCAN+rVV10, optB88-vdW and RPBE are single points on those structures. optB88-vdW is close kin to rev-vdW-DF2, so their agreement shows little, and RPBE has no dispersion, so it binds large fragments too weakly. A star marks what is adsorbed. Each fragment is alone in its cell on a clean face, where a film that grows is crowded and rough. Energies are electronic, with no zero-point energy unless they say so. The slab is Ti48N48, with its lowest 48 atoms held, in a cell of 1.07 nm² by 22.5 Å, with a dipole correction. Its k-mesh is 2×2 shifted for structures and 3×3 for energies, which are extrapolated from a Gaussian smearing of 0.2 eV. Each energy had a search for lower electronic states. rev-vdW-DF2's also tested for a magnet, and the other methods have spin only where it found one. Free molecules and solids were relaxed in rev-vdW-DF2 too, in cells and meshes of their own, and each method has one cutoff for them and the slab. Atoms count as bonded within 1.22 times the sum of their covalent radii plus 0.1 Å, and hollows of different stacking aren't told apart. Wavenumbers are with the slab held still, so by the reduced mass the stretch of a bond to one of its atoms is too low, by up to about half where that atom is much the lighter.", "search": "The learned potential PET-MAD relaxed 40 starts, which were made by docking it at random sites. It then tried 16 changes to the lowest. Another learned potential relaxed 96 more starts. DFT relaxed 2 of the proposed structures.", "known_errors": ["Against 9 binding energies of H, O and small molecules on Ru, Rh and Ir, derived from measurements, the mean absolute error was 0.33 eV (29% of the mean size) in rev-vdW-DF2, 0.49 (43%) in r²SCAN+rVV10, 0.33 (29%) in optB88-vdW and 0.29 (25%) in RPBE. In rev-vdW-DF2, all of them were too strong. RPBE's error is mostly that of NH₃ and two alkanes, which it binds too weakly or not at all. In rev-vdW-DF2, 7 differences between them of over 0.2 eV (0.61 on average) were 25% off, and 100% had the right sign. So rev-vdW-DF2 missed our pass mark (0.2 eV and 25%, with differences under 50% off and 85% right in sign). Trends between faces are barely tested. No measured case had a halogen, a precursor or a large ligand, or was on Mo or a compound.", "A random 75 early fragments were searched again, about three times as hard and from another seed. In rev-vdW-DF2 that found a state over 0.1 eV lower (3% of a mean formation energy) in 6 of them, by at most 0.8 eV. The larger ones among them had had about 50 to 65 starts on PET-MAD, where later ones have 112."], "formation_energy_eV": {"reaction": "CH4(g) + NH3(g) → CH3N* + 2 H2(g)", "rev-vdW-DF2": 1.33, "r²SCAN+rVV10": 1.31, "optB88-vdW": 1.13, "RPBE": 1.67, "range": "0.54 eV, 40% of their mean size (0.20 eV without RPBE)", "signs": "agree"}, "in_rev-vdW-DF2": {"bonded": "N to 1 Ti", "bonds_to_the_slab_Å": {"N5–Ti(s)": [1.72]}, "own_bonds_Å": {"C1–H2": 1.11, "C1–H3": 1.11, "C1–H4": 1.11, "C1–N5": 1.42}, "bader_charge_e": -0.78, "bader_charges_e": {"C1": 0.4, "H2": -0.01, "H3": -0.01, "H4": -0.01, "N5": -1.14}, "work_function_eV": {"clean": 3.17, "with_it": 3.52}, "d_band_centre_of_the_bonded_atoms_when_clean_eV": 0.79, "largest_move_of_a_slab_atom_Å": 0.58, "wavenumbers_cm-1": "33 57 62 277 277 488 1057 1058 1229 1379 1417 1418 2843 2876 2879", "poses_and_their_eV_above_it_on_the_structures_mesh": [["N to 1 Ti", 0.0], ["N to 2 Ti", 0.66]], "structure_Å": "C1 0.00 0.00 3.57; H2 -0.61 0.83 3.98; H3 1.03 0.14 3.95; H4 -0.38 -0.94 4.01; N5 -0.04 -0.03 2.15; Ti(s) -0.06 -0.04 0.43"}, "run_times": ["a search for a fragment's poses with the learned potential PET-MAD (101 atoms): 135 s on 16 vCPUs (AMD EPYC).", "relaxations with a learned potential, and not DFT (101 atoms): 13 s on one shared H100.", "rev-vdW-DF2 relaxation of a slab, 3 runs (96 to 101 atoms): 72 to 185 s each on 16 vCPUs (AMD EPYC, Intel Xeon).", "rev-vdW-DF2 single point on a slab, with a search for lower electronic states, 3 runs (96 to 101 atoms): 50 to 317 s each on 16 vCPUs (AMD EPYC, Intel Xeon).", "r²SCAN+rVV10 single point on a slab, with a search for lower electronic states, 2 runs (96 to 101 atoms): 131 to 276 s each on 16 vCPUs (AMD EPYC, Intel Xeon).", "optB88-vdW single point on a slab, with a search for lower electronic states, 2 runs (96 to 101 atoms): 81 to 105 s each on 16 vCPUs (Intel Xeon).", "RPBE single point on a slab, with a search for lower electronic states, 2 runs (96 to 101 atoms): 47 to 92 s each on 16 vCPUs (Intel Xeon).", "rev-vdW-DF2 force constants of an adsorbate by finite differences in the DFT code (101 atoms): 381 s on 16 vCPUs (AMD EPYC)."]}